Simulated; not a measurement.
{"formula": "Sc4ZrRu", "space_group": "P4/mmm", "property": "Bader charges", "method": {"name": "r²SCAN, with Bader's analysis of the density", "program": "our DFT code", "known_error": "In our tests on over 100 crystals, our DFT code's and VASP's mean charges of an element differed by 0.01 e in the median, and by about 0.3 e at most, in perchlorates, where our DFT code's match a calculation with all the electrons."}, "notes": ["Sites are numbered by element in the order of the structure's list, and are given only where an element's atoms differ by 0.05 e or more.", "A Bader charge is not an oxidation state: in a salt it's usually smaller, and in an alloy it also counts how the atoms share the space.", "Our own script averages the atoms' charges, and gives any maximum of the density on a bond between two like atoms of a non-metal or metalloid to those atoms.", "Electrons between the atoms, as in an electride, count as an atom's unless the density has a maximum there."], "values": {"mean_charges_e": {"Sc": 1.05, "Zr": -1.71, "Ru": -2.51}, "charges_of_unlike_sites_e": {"Sc1": 1.28, "Sc2": 0.83}, "mean_basin_volumes_Å3": {"Sc": 15.9, "Zr": 37.8, "Ru": 31.3}}, "structure": {"cell": {"a": 3.244, "c": 12.6}, "sites": [["Sc", "2g", 0, 0, 0.3799], ["Sc", "2h", 0.5, 0.5, 0.1739], ["Zr", "1a", 0, 0, 0], ["Ru", "1d", 0.5, 0.5, 0.5]], "relaxed_in": "r²SCAN", "starting_structure": "a calculated one from the Alexandria database"}, "ground_state": {"method": "r²SCAN", "program": "our DFT code", "energy_above_hull_meV_per_atom": 41, "magnetic_order": "none"}, "run_times": {"this_property": ["Our DFT code, r²SCAN single point with Bader charges (6 atoms, 676 k-points): 19 s on 4 vCPUs (AMD EPYC)."]}}